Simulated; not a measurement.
{"fragment": "MoO2Br2", "formula": "MoO2Br2", "covered_by": "O*, 12 in the cell, or 10.7 a nm²", "face": "Mo(110)", "about": "Part of a network of reactions for the thermal atomic layer deposition of Mo on itself. The slab was cut from the crystal at rev-vdW-DF2's lattice (a = 3.149 Å), and is 6.7 Å thick, with its lowest 50% of atoms held. In rev-vdW-DF2's tests of this slab with Cl, CO and an adatom, a finer k-mesh than the energies' moved an energy of adsorption by up to 0.03 eV (1.5%), a wider cell (where the site was the same) by 0.02 eV (0.8%), and more held layers by 0.02 eV (0.9%), where the percentages are of those energies' mean size. ", "method": "Plane-wave PAW DFT in our DFT code. rev-vdW-DF2 made the structures and vibrations, from starts that learned potentials proposed, and r²SCAN+rVV10, optB88-vdW and RPBE are single points on those structures. optB88-vdW is close kin to rev-vdW-DF2, so their agreement shows little. RPBE has no dispersion, so it binds large fragments too weakly, to the slab and to each other. A star marks what is adsorbed. Energies are electronic, with no zero-point energy unless they say so. PET-MAD ran with D3 dispersion. The slab is Mo64, with its lowest 32 atoms held, in a cell of 1.12 nm² by 25 Å, with a dipole correction. Its k-mesh is 2×2 shifted for structures and 3×3 for energies, which are extrapolated from a Gaussian smearing of 0.2 eV. Each energy had a search for lower electronic states. rev-vdW-DF2's also tested for a magnet, and the other methods have spin only where it found one. In a bond or a structure the slab's atoms are marked (s) and the layer's (l), and z is from the slab's highest atom under the layer alone. Atoms count as bonded within 1.22 times the sum of their covalent radii plus 0.1 Å, and hollows of different stacking aren't told apart. Wavenumbers are with the slab held still, so by the reduced mass the stretch of a bond to one of its atoms is too low, by up to about half where that atom is much the lighter. The layer is held still too, so the stretch of a heavy atom's bond to one of its light atoms can be several times too low. The layer's copies are spectators, and whatever the equation names is added to them. Every structure has that same count, which stay whole on the slab but are arranged anew, and its energy is taken against the layer alone, as its own search arranged it, which needn't be the lowest way. What is added can squeeze the spectators into the rest of a small cell, which can cost more than on a wide face at this coverage. Only a metal atom that is added, bare or in a complex, may bond to spectators, and not if one of its ligands is their like. Any other bond to one counts as another species, and so as another step. Whether such a layer would form, or last at a process's temperature, isn't tested here.", "the_layer_alone_in_rev-vdW-DF2": {"copies_by_their_bonds": {"O to 3 Mo": 11, "O to 4 Mo": 1}}, "known_errors": ["Against 9 binding energies of H, O and small molecules on Ru, Rh and Ir, derived from measurements, the mean absolute error was 0.33 eV (29% of the mean size) in rev-vdW-DF2, 0.49 (43%) in r²SCAN+rVV10, 0.33 (29%) in optB88-vdW and 0.29 (25%) in RPBE. In rev-vdW-DF2, all of them were too strong. RPBE's error is mostly that of NH₃ and two alkanes, which it binds too weakly or not at all. In rev-vdW-DF2, 7 differences between them of over 0.2 eV (0.61 on average) were 25% off, and 100% had the right sign. So rev-vdW-DF2 missed our pass mark (0.2 eV and 25%, with differences under 50% off and 85% right in sign). Trends between faces are barely tested. No measured case had a halogen, a precursor or a large ligand, or was on Mo or a compound.", "In all 26 whole reactions that were checked against tabulated enthalpies (of metal halides, carbonyls and RuO₄), all four methods put the way from the gaseous precursor to the film too far uphill, by a mean 1.6 to 1.9 eV a molecule (47% to 57% of the mean size). Their spread doesn't show this error, and how it's shared among the steps is unknown.", "That check is of clean faces. Among spectators only two values were checked, water's binding among O on Ru and CO's barrier to burning among O on Rh (with 0.44 of a layer, against the measured 0.5), and the mean absolute error was 0.18 eV (20% of the mean size) in rev-vdW-DF2, 0.33 (37%) in r²SCAN+rVV10, 0.18 (21%) in optB88-vdW and 0.27 (30%) in RPBE. These are too few for a pass.", "A lower arrangement may exist. A fragment that is no step's reactant has seldom had such a start.", "Of 161 random states and tops on covered faces, a search twice as long from another seed found one lower by over 0.1 eV for 29 (18%), by 1.12 eV at most, and only a higher one for 25. It found one for 1 of the 2 that had none.", "In 14 random cases with no spin in the narrower cells, VASP's r²SCAN+rVV10 gave the saddles' heights over their two ends within 0.008 eV of this program's on average (1.0% of their mean size), and 0.04 eV at worst."], "search": "The learned potential PET-MAD relaxed 56 starts, and then 48 changes to the lowest. The starts brought the free molecule down onto the layer or into a hole in it, or took its poses from the clean face, so a lower form may lie behind a barrier. Some were set aside, as it bonded to a spectator (25 starts); it broke up (5 starts); two spectators came within bonding distance (2 starts); one of the slab's atoms left its site (2 starts). Another learned potential relaxed the lowest again. DFT relaxed 6 of the proposed structures.", "reaction": "MoO2Br2(g) → MoO2Br2*", "its_energy_eV": {"covered": {"rev-vdW-DF2": -2.95, "r²SCAN+rVV10": -3.47, "optB88-vdW": -2.87, "RPBE": -0.83, "range": "2.64 eV, 104% of their mean size (0.60 eV without RPBE)", "signs": "agree"}, "clean": {"rev-vdW-DF2": -5.44, "r²SCAN+rVV10": -6.05, "optB88-vdW": -5.37, "RPBE": -3.3}}, "rise_from_the_clean_face_eV": {"rev-vdW-DF2": 2.49, "r²SCAN+rVV10": 2.58, "optB88-vdW": 2.51, "RPBE": 2.47, "range": "0.11 eV, 4% of their mean size (0.09 eV without RPBE)", "signs": "agree"}, "entrance": "PET-MAD pressed the molecule through the layer onto the slab and lifted it off in several ways, and DFT relaxed only the highest point of the lowest one or two, with the height of its centre held and springs that keep its bonds from stretching far, which can raise it. A point whose layer then moved by over 0.8 Å is passed over, so the easiest way in may be lower. It lay 2.1 Å from the slab, and at -0.49 eV against the free molecule in rev-vdW-DF2. So no clear barrier over the gas was seen, but the potential may hide one further in. In rev-vdW-DF2 it takes 1.7 eV/Å to hold it there, so it's on a steep slope, and the top lies elsewhere.", "in_rev-vdW-DF2": {"bonded": "Mo to 4 Mo; Br to 1 Mo; O to 3 Mo (×2)", "bonded_on_the_clean_face": "Mo to 4 Mo; Br to 3 Mo; Br to 2 Mo; O to 2 Mo; O to 3 Mo", "bonds_to_the_slab_Å": {"Mo1–Mo(s)": [2.59, 2.77, 2.77, 3.22], "Br3–Mo(s)": [2.7], "O4–Mo(s)": [2.05, 2.15, 2.24], "O5–Mo(s)": [2.07, 2.16, 2.26]}, "own_bonds_Å": {"Mo1–Br2": 2.43, "Mo1–Br3": 2.52, "Mo1–O4": 2.01, "Mo1–O5": 1.98}, "bader_charge_e": -1.41, "bader_charges_e": {"Mo1": 1.35, "Br2": -0.35, "Br3": -0.35, "O4": -1.03, "O5": -1.02}, "work_function_eV": {"the_layer_alone": 5.94, "with_it": 6.07}, "wavenumbers_cm-1": "24 36 71 91 127 131 150 226 291 346 352 434 452 537 560", "to_the_nearest_spectators_Å": ["O5–O(l) 2.86", "O4–O(l) 2.92", "Br3–O(l) 2.93"], "structure_Å": "Mo1 0.00 0.00 1.97; Br2 0.63 -0.63 4.22; Br3 -1.55 1.86 2.65; O4 -0.11 -1.88 1.25; O5 1.69 0.74 1.26; Mo(s) 1.33 -0.95 -0.04; Mo(s) 0.53 1.68 -0.16; Mo(s) -1.38 -1.10 -0.16; Mo(s) -2.13 1.47 0.04; Mo(s) -0.39 -3.65 -0.09; Mo(s) 3.29 1.58 -0.09; O(l) 4.55 0.63 1.10; O(l) 0.94 -4.59 1.08; O(l) -3.64 0.52 1.08"}, "doubts": ["Some of these results are doubtful; see the notes after them."], "notes_on_the_results": {"doubts": ["On PET-MAD 14 of 56 starts of MoO2Br2* broke up, so it may split where it reaches the slab, as most of those starts put it in a ready hole in the layer. Its state is only the lowest that stayed whole.", "On PET-MAD 97 of 112 starts of MoO2Br2* on the clean face broke up, so it may split as it lands. Its state is only the lowest that stayed whole."]}, "run_times": ["a search for a fragment's layers with the learned potential PET-MAD (89 atoms): 1,288 s on 16 vCPUs (AMD EPYC).", "anneals by molecular dynamics, and relaxations with a learned potential, and not DFT (76 atoms): 125 s on one shared H100.", "relaxations with a learned potential, and not DFT, 2 runs (76 to 81 atoms): 2 s each on one shared H100.", "rev-vdW-DF2 relaxation of a slab in our DFT code, 11 runs (76 to 81 atoms): 40 to 388 s each on 16 vCPUs (AMD EPYC, Intel Xeon).", "rev-vdW-DF2 single point on a slab in our DFT code, with a search for lower electronic states, 6 runs (76 to 81 atoms): 20 to 654 s each on 16 vCPUs (AMD EPYC).", "a search for a fragment's poses with the learned potential PET-MAD (69 atoms): 492 s on 16 vCPUs (AMD EPYC).", "a search for a fragment's poses among spectators with the learned potential PET-MAD (81 atoms): 668 s on 16 vCPUs (AMD EPYC).", "r²SCAN+rVV10 single point on a slab in our DFT code, with a search for lower electronic states, 3 runs (76 to 81 atoms): 150 to 748 s each on 16 vCPUs (AMD EPYC, Intel Xeon).", "optB88-vdW single point on a slab in our DFT code, with a search for lower electronic states, 3 runs (76 to 81 atoms): 65 to 157 s each on 16 vCPUs (AMD EPYC, Intel Xeon).", "RPBE single point on a slab in our DFT code, with a search for lower electronic states, 3 runs (76 to 81 atoms): 35 to 98 s each on 16 vCPUs (AMD EPYC, Intel Xeon).", "rev-vdW-DF2 force constants of an adsorbate by finite differences in our DFT code (81 atoms): 494 s on 16 vCPUs (AMD EPYC).", "rev-vdW-DF2 relaxation with a molecule's height held in our DFT code, with the learned potential PET-MAD choosing the steps, 2 runs (81 atoms): 137 to 214 s each on 16 vCPUs (AMD EPYC)."]}